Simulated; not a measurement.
{"formula": "Ir2InSi2", "space_group": "I4/mmm", "property": "Bader charges", "method": {"name": "r²SCAN, with Bader's analysis of the density", "program": "our DFT code", "known_error": "In our tests on over 100 crystals, our DFT code's and VASP's mean charges of an element differed by 0.01 e in the median, and by about 0.3 e at most, in perchlorates, where our DFT code's match a calculation with all the electrons."}, "notes": ["A Bader charge is not an oxidation state: in a salt it's usually smaller, and in an alloy it also counts how the atoms share the space.", "Our own script averages the atoms' charges, and gives any maximum of the density on a bond between two like atoms of a non-metal or metalloid to those atoms.", "Electrons between the atoms, as in an electride, count as an atom's unless the density has a maximum there.", "The values leave out spin–orbit coupling."], "values": {"mean_charges_e": {"Ir": -2.24, "In": 0.73, "Si": 1.87}, "mean_basin_volumes_Å3": {"Ir": 23.9, "In": 17.2, "Si": 7.5}}, "structure": {"cell": {"a": 3.685, "c": 11.765}, "sites": [["Ir", "4e", 0, 0, 0.3775], ["In", "2a", 0, 0, 0], ["Si", "4d", 0, 0.5, 0.25]], "relaxed_in": "r²SCAN", "starting_structure": "a calculated one from the Alexandria database"}, "ground_state": {"method": "r²SCAN", "program": "our DFT code", "energy_above_hull_meV_per_atom": 40, "magnetic_order": "none"}, "run_times": {"this_property": ["Our DFT code, r²SCAN single point with Bader charges (5 atoms, 1,125 k-points): 15 s on 4 vCPUs (AMD EPYC)."]}}